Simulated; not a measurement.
{"formula": "Zr6Co5Ru", "space_group": "Cmmm", "property": "magnetic ground state among collinear orders", "method": {"name": "r²SCAN", "program": "dft", "known_error": "On metals of V to Ni other than oxides and halides in our tests, it told rightly whether a magnet has a net moment or is an antiferromagnet in 82 of 96, made strong magnets' net moments 14% too large on average, and gave moments to 13 of 22 that have no magnetic order. Its competing phases and elements may have used any of our builds. Put on one zero, their energies agreed within 0.13 meV per atom in nine of ten, but about one magnetic run in fifty ended in another state."}, "notes": ["The moments are spins alone, and a site's is that within a sphere whose radius is about 0.4 of its atom's shortest bond.", "A label such as Zr1 counts that element's sites, in the structure's order.", "The polarisation is averaged over about 0.1 eV.", "Moments that are too large can reverse the polarisation's sign, as they do in iron.", "r²SCAN puts the magnetic metals Cr, Fe and Co too low in energy beside many of their compounds, so one that has been made can seem unstable, most of all where that element is among its competing phases.", "In our tests r²SCAN made most magnetic metals' net moments too large, a few by over half. A weak moment can be several times too large, and even a large one may not be real."], "caution": "Some of these results are doubtful; see the notes after them.", "values": {"magnetic_order": "ferromagnetic", "kind_of_order_is_decided_in_this_method": true, "net_moment_μB_per_formula_unit": 5.16, "magnetisation_T": 0.3, "site_moments_μB": {"Zr1": -0.16, "Zr2": -0.18, "Co1": 1.5, "Co2": 1.5, "Co3": 1.51, "Ru": 0.26}, "spin_polarisation_at_fermi_level_percent": 59, "list_of_orders": [{"order": "parallel spins", "energy_meV_per_magnetic_atom": 0}, {"order": "spins opposed in none of the Co1–Co2 pairs at 3.21 Å, half of the Co2–Co3 pairs at 3.21 Å, none of the Co3–Co3 pairs at 3.21 Å and none of the Co1–Co2 pairs at 4.58 Å", "energy_meV_per_magnetic_atom": 34}, {"order": "spins opposed in all of the Co1–Co2 pairs at 3.21 Å, none of the Co2–Co3 pairs at 3.21 Å, none of the Co3–Co3 pairs at 3.21 Å and all of the Co1–Co2 pairs at 4.58 Å", "energy_meV_per_magnetic_atom": 44}]}, "structure": {"cell": {"a": 4.554, "b": 13.683, "c": 6.425}, "sites": [["Zr", "4k", 0, 0, 0.248], ["Zr", "8n", 0, 0.3325, 0.2491], ["Co", "2b", 0.5, 0, 0], ["Co", "4i", 0, 0.1656, 0], ["Co", "4j", 0, 0.1671, 0.5], ["Ru", "2c", 0.5, 0, 0.5]], "relaxed_in": "r²SCAN", "starting_structure": "a calculated one from the Alexandria database"}, "ground_state": {"method": "r²SCAN", "program": "dft", "energy_above_hull_meV_per_atom": 7}, "notes_on_the_results": {"notes": ["By their coarse meshes of k-points, the list's energies can be several meV off.", "This is the lowest state found from 28 collinear starts. The list's distances and energies, per Co, are from rougher runs with fewer k-points, on the structure relaxed from parallel spins. With the two compared states relaxed and with the full k-points, the best other state lies 26 meV per Co higher. The list leaves out further states, from +46 up."]}}